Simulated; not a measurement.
{"material": "HfO2 with Eu on 12.5% of the cation sites and compensating vacancies on 3.12% of the O sites, stress-free", "series": ["HfO2 with 4 X on cation sites and 2 anion vacancies, in a cell of 32 formula units, stress-free: the element X changes", "Fluorite oxides with 4 Eu on cation sites and 2 anion vacancies, in a cell of 32 formula units, stress-free: the host changes", "HfO2 with 2n Eu on cation sites and n anion vacancies, in a cell of 32 formula units, stress-free: the number n changes"], "method": "Plane-wave PAW DFT in our DFT code, with static nuclei, in a neutral periodic cell of 32 formula units, Hf28Eu4O62. Structures were searched with the learned potential PET-MAD, which also proposed the steps, and relaxed on r²SCAN+rVV10's forces at the k-point (¼, ¼, ¼). Values in r²SCAN, PBEsol and LDA are each relaxed again in that functional, on its own lattice, and HSE06's are single points on the r²SCAN+rVV10 structures. Energies, gaps and charges are taken on four k-points that include Γ, after a search for lower electronic states, which also tries spin in the main method, and in the others if the gap is narrow. A gap is between the last filled and the first empty level there, a defect's included. The smooth cutoff is centred at 570 eV, or 510 eV in HSE06. The cell's edges are free and its angles held, but for the monoclinic phase's own. The polar phase's long axis is a, its polar and spacer layers alternate along b, and its polar axis is c. Space groups are those of the pure oxides. Each phase was tested for a plateau by relaxing its atoms further, towards 0.001 eV/Å, and then its cell if they moved, and any fall of over 0.5 meV per formula unit was kept. The cations are in one fixed quasi-random arrangement. The 4f shell of Eu is held in the core. Coordinations are Hoppe's effective ones, with their weighted bond lengths. PET-MAD tried each compensating vacancy or guest anion on each site in turn, separately in each stress-free phase. With several such vacancies that reaches only a few of their arrangements, so a phase's lowest one may lie several to tens of meV per formula unit under the one that is given. The search for the tetragonal phase leans against forms in which Hf and Zr lose their eighth bond, and of two searches for a sevenfold phase, one that keeps it whole is preferred to one that half collapses. Two cells' levels are lined up by the mean electrostatic potential at their O atoms. There is no vibrational, surface or interface energy.", "known_errors": ["The checks against measurements give mean differences, for r²SCAN+rVV10 unless another method is named. Our marks were set beforehand. A value's is in brackets, and changes between compositions or stresses have to be within 50% of their size, with 80% going the right way.", "The polar phase's lattice constants, against measured ones of HfO2 with Ce, Y or Zr and of ZrO2: 0.6% off on 16 values (mark 1%). This met our marks.", "The HSE06 gap, against a film of Hf0.5Zr0.5O2: 6% too high on 1 value (mark 10%). This met our marks.", "The tetragonal phase's energy over the monoclinic's at 0 K, against the heats of that change in hot HfO2 and ZrO2: 28% too high on 2 values (mark 30%); the change is 98% off. This missed our marks.", "Whether the dopants with which one lab found a high remanent polarisation (Y, La, Sr, Ba, Nd, Sm and Er) favour polar over monoclinic HfO2, at 6.25%, more than those with a low one (Al, Ga, In, Mg, Co and Ni): 42 of 42 pairs go the right way. This met our marks. The order within either group wasn't tested.", "Which way HfO2's phases move with more Y, Sr, Ba, Mg or Ce, against experiment: 5 of 6 go the right way. This met our marks. The wrong one is Mg's.", "Other dopants weren't checked, nor the effects of vacancies or strain.", "VASP's r²SCAN+rVV10 differs by 6% on 23 energies (of 36 meV per formula unit on average).", "In undoped crystals, on 33 energies (of 47 meV per formula unit on average), the differences from the RPA are 6% for r²SCAN+rVV10, 33% for r²SCAN, 13% for PBEsol, 35% for LDA and 50% for HSE06.", "A doped cell's stress-free phases are searched twice, the second time harder. So a lower form may remain.", "Another quasi-random arrangement of the dopants changed 84 energies between phases by 24% on average, and 28 meV per formula unit at most."], "doubts": ["Some of these results are doubtful; see the notes after them."], "energy_over_the_polar_phase_meV_per_formula_unit": {"monoclinic (P2₁/c)": {"r²SCAN+rVV10": -15.4, "r²SCAN": -30.5, "PBEsol": -29.3, "LDA": -17.1, "HSE06": -38.5, "methods_agree_on_the_sign": "yes"}, "antipolar orthorhombic (Pbca)": {"r²SCAN+rVV10": -3.8, "r²SCAN": -1.7, "PBEsol": -1.9, "LDA": -2.2, "HSE06": -0.1, "methods_agree_on_the_sign": "too close to tell"}, "tetragonal (P4₂/nmc)": {"r²SCAN+rVV10": -17.9, "r²SCAN": -12.9, "PBEsol": -16.2, "LDA": -28.0, "HSE06": -16.0, "methods_agree_on_the_sign": "yes"}}, "lowest_of_these": {"r²SCAN+rVV10": "tetragonal", "r²SCAN": "monoclinic", "PBEsol": "monoclinic", "LDA": "tetragonal", "HSE06": "monoclinic"}, "r²SCAN+rVV10_over_the_polar_phase_in_two_other_quasi_random_arrangements_searched_once_meV_per_formula_unit": [{"monoclinic": -5.3, "antipolar": -25.8, "tetragonal": -34.9}, {"monoclinic": -17.9, "antipolar": -11.2, "tetragonal": -46.0}], "changes": {"from": "HfO2, stress-free", "the monoclinic (P2₁/c) phase's energy over the polar phase's, in meV per formula unit": {"r²SCAN+rVV10": 28.8, "r²SCAN": 31.2, "PBEsol": 31.5, "LDA": 32.5, "HSE06": 30.8, "methods_agree_on_the_sign": "yes"}, "the antipolar orthorhombic (Pbca) phase's energy over the polar phase's, in meV per formula unit": {"r²SCAN+rVV10": 16.0, "r²SCAN": 14.3, "PBEsol": 14.8, "LDA": 16.4, "HSE06": 13.3, "methods_agree_on_the_sign": "yes"}, "the tetragonal (P4₂/nmc) phase's energy over the polar phase's, in meV per formula unit": {"r²SCAN+rVV10": -99.2, "r²SCAN": -95.6, "PBEsol": -91.5, "LDA": -96.3, "HSE06": -93.2, "methods_agree_on_the_sign": "yes"}, "the polar phase's gap, in eV": {"r²SCAN+rVV10": -0.76, "r²SCAN": -0.7, "PBEsol": -0.58, "LDA": -0.58, "HSE06": -0.77, "methods_agree_on_the_sign": "yes"}, "the polar phase's last filled and first empty levels, in eV": {"HSE06": [0.01, -0.77]}}, "phases": {"polar orthorhombic (Pca2₁)": {"search": "PET-MAD relaxed 171 starts, of which 164 kept this phase, and r²SCAN+rVV10 refined 18.", "r²SCAN+rVV10": {"a_b_c_A": [5.26, 5.068, 5.123], "volume_per_cation_site_A3": 34.14, "by_element": {"Eu": {"coordination": 6.8, "bond_A": 2.329, "bader_charge_e": 2.21}, "Hf": {"coordination": 6.5, "bond_A": 2.125, "bader_charge_e": 2.72}, "O": {"coordination": 3.3, "bond_A": 2.139, "bader_charge_e": -1.37}}, "mean_anion_shifts_from_fluorite_A": {"tetragonal_along_a": 0.312, "polar_along_c": 0.244, "antipolar_along_c": 0.242}, "rms_shift_from_the_pure_phase_A": 0.19}, "r²SCAN": {"a_b_c_A": [5.279, 5.08, 5.137]}, "PBEsol": {"a_b_c_A": [5.255, 5.067, 5.119]}, "LDA": {"a_b_c_A": [5.201, 5.027, 5.075]}, "gap_eV": {"r²SCAN+rVV10": 4.22, "r²SCAN": 4.28, "PBEsol": 3.8, "LDA": 3.79, "HSE06": 5.37}, "lowest_sites_found": [{"what": "anion vacancy", "bonded_sites": ["Eu", "Hf", "Hf"], "nearest_dopant_A": 2.0, "nearest_vacancy_A": 5.8}, {"what": "anion vacancy", "bonded_sites": ["Hf", "Hf", "Hf"], "nearest_dopant_A": 3.5, "nearest_vacancy_A": 5.8}]}, "monoclinic (P2₁/c)": {"search": "PET-MAD relaxed 171 starts, of which 170 kept this phase, and r²SCAN+rVV10 refined 18.", "r²SCAN+rVV10": {"a_b_c_A": [5.305, 5.151, 5.213], "angles_deg": [90.0, 90.0, 98.8], "volume_per_cation_site_A3": 35.19, "by_element": {"Eu": {"coordination": 6.6, "bond_A": 2.318, "bader_charge_e": 2.21}, "Hf": {"coordination": 6.5, "bond_A": 2.121, "bader_charge_e": 2.71}, "O": {"coordination": 3.3, "bond_A": 2.135, "bader_charge_e": -1.37}}}, "r²SCAN": {"a_b_c_A": [5.332, 5.171, 5.219], "angles_deg": [90.0, 90.0, 99.0]}, "PBEsol": {"a_b_c_A": [5.31, 5.155, 5.209], "angles_deg": [90.0, 90.0, 99.2]}, "LDA": {"a_b_c_A": [5.255, 5.108, 5.17], "angles_deg": [90.0, 90.0, 99.1]}, "gap_eV": {"r²SCAN+rVV10": 4.22, "r²SCAN": 4.26, "PBEsol": 3.73, "LDA": 3.7, "HSE06": 5.32}, "last_filled_and_first_empty_levels'_shifts_from_the_polar_phase_eV": {"HSE06": [-0.01, -0.05]}, "lowest_sites_found": [{"what": "anion vacancy", "bonded_sites": ["Eu", "Hf", "Hf"], "nearest_dopant_A": 2.1, "nearest_vacancy_A": 5.5}, {"what": "anion vacancy", "bonded_sites": ["Hf", "Hf", "Hf"], "nearest_dopant_A": 3.6, "nearest_vacancy_A": 5.5}]}, "antipolar orthorhombic (Pbca)": {"search": "PET-MAD relaxed 179 starts, of which 179 kept this phase, and r²SCAN+rVV10 refined 18.", "r²SCAN+rVV10": {"a_b_c_A": [5.258, 5.053, 5.121], "volume_per_cation_site_A3": 34.02, "by_element": {"Eu": {"coordination": 6.8, "bond_A": 2.326, "bader_charge_e": 2.21}, "Hf": {"coordination": 6.6, "bond_A": 2.127, "bader_charge_e": 2.72}, "O": {"coordination": 3.3, "bond_A": 2.139, "bader_charge_e": -1.37}}}, "r²SCAN": {"a_b_c_A": [5.269, 5.068, 5.136]}, "PBEsol": {"a_b_c_A": [5.253, 5.052, 5.118]}, "LDA": {"a_b_c_A": [5.207, 5.011, 5.074]}, "gap_eV": {"r²SCAN+rVV10": 4.26, "r²SCAN": 4.33, "PBEsol": 3.82, "LDA": 3.78, "HSE06": 5.39}, "last_filled_and_first_empty_levels'_shifts_from_the_polar_phase_eV": {"HSE06": [-0.05, -0.03]}, "lowest_sites_found": [{"what": "anion vacancy", "bonded_sites": ["Eu", "Hf", "Hf"], "nearest_dopant_A": 2.0, "nearest_vacancy_A": 5.2}, {"what": "anion vacancy", "bonded_sites": ["Hf", "Hf", "Hf"], "nearest_dopant_A": 3.5, "nearest_vacancy_A": 5.2}]}, "tetragonal (P4₂/nmc)": {"search": "PET-MAD relaxed 171 starts, of which 170 kept this phase, and r²SCAN+rVV10 refined 18.", "r²SCAN+rVV10": {"a_b_c_A": [5.123, 5.123, 5.143], "volume_per_cation_site_A3": 33.75, "by_element": {"Eu": {"coordination": 7.8, "bond_A": 2.375, "bader_charge_e": 2.23}, "Hf": {"coordination": 6.6, "bond_A": 2.132, "bader_charge_e": 2.73}, "O": {"coordination": 3.4, "bond_A": 2.153, "bader_charge_e": -1.38}}, "rms_shift_from_the_pure_phase_A": 0.29, "share_of_Hf_and_Zr_with_eight_bonds_of_those_that_vacancies_allow": 0.43}, "r²SCAN": {"a_b_c_A": [5.137, 5.138, 5.158]}, "PBEsol": {"a_b_c_A": [5.118, 5.118, 5.137]}, "LDA": {"a_b_c_A": [5.075, 5.073, 5.08]}, "gap_eV": {"r²SCAN+rVV10": 4.74, "r²SCAN": 4.74, "PBEsol": 4.21, "LDA": 4.21, "HSE06": 5.93}, "last_filled_and_first_empty_levels'_shifts_from_the_polar_phase_eV": {"HSE06": [0.08, 0.64]}, "lowest_sites_found": [{"what": "anion vacancy", "bonded_sites": ["Hf", "Hf", "Hf", "Hf"], "nearest_dopant_A": 4.2, "nearest_vacancy_A": 6.3}, {"what": "anion vacancy", "bonded_sites": ["Hf", "Hf", "Hf", "Hf"], "nearest_dopant_A": 4.2, "nearest_vacancy_A": 6.3}]}, "non-polar orthorhombic (Pbcn)": {"search": "PET-MAD relaxed 395 starts, of which 142 kept this phase, and r²SCAN+rVV10 refined 18.", "not_found": "In r²SCAN+rVV10 it relaxed to a structure nearer to the tetragonal phase. It ended 0.34 Å rms from the pure tetragonal phase, with 1 atom over 0.7 Å from its sites, and 18% of the way to the antipolar phase. That end lies at +26.4 meV per formula unit from the polar phase."}}, "r²SCAN+rVV10_structure_of_the_polar_phase": {"cell_A": [[10.519, 0.0, 0.0], [0.0, 10.137, 0.0], [0.0, 0.0, 10.245]], "fractional_positions": {"Eu": "0.0140 0.0019 0.9995; 0.2383 0.5144 0.2672; 0.4992 0.5094 0.5009; 0.4874 0.7474 0.7526", "Hf": "0.0161 0.0097 0.4938; 0.9839 0.2441 0.2469; 0.9813 0.2427 0.7513; 0.0188 0.5073 0.0019; 0.0083 0.5059 0.5066; 0.9821 0.7411 0.2491; 0.9795 0.7378 0.7483; 0.2353 0.0102 0.2511; 0.2361 0.0082 0.7386; 0.2605 0.2287 0.9813; 0.2640 0.2425 0.4998; 0.2309 0.5090 0.7523; 0.2661 0.7392 0.0014; 0.2394 0.7479 0.5162; 0.5203 0.0079 0.0011; 0.5237 0.0250 0.5158; 0.5033 0.2326 0.2529; 0.4880 0.2469 0.7579; 0.5179 0.5057 0.9937; 0.4914 0.7397 0.2322; 0.7395 0.0046 0.2506; 0.7392 0.0096 0.7510; 0.7681 0.2434 0.0018; 0.7718 0.2453 0.4970; 0.7310 0.5087 0.2494; 0.7342 0.5090 0.7479; 0.7686 0.7341 0.9939; 0.7616 0.7401 0.4961", "O": "0.1453 0.1517 0.1251; 0.1196 0.1516 0.3723; 0.1342 0.1411 0.6183; 0.1258 0.1466 0.8610; 0.0728 0.4043 0.1767; 0.1762 0.4144 0.4588; 0.0633 0.4095 0.6898; 0.1865 0.4057 0.9369; 0.1274 0.6555 0.1243; 0.1030 0.6467 0.3848; 0.1206 0.6402 0.6315; 0.1153 0.6384 0.8761; 0.0717 0.9096 0.1944; 0.1830 0.9150 0.4227; 0.0784 0.8961 0.6608; 0.1929 0.8933 0.9004; 0.3873 0.1359 0.1244; 0.3783 0.0912 0.3788; 0.3889 0.1282 0.6245; 0.3694 0.0955 0.8709; 0.3909 0.3504 0.3682; 0.3227 0.3497 0.6711; 0.4273 0.3371 0.9321; 0.3905 0.6042 0.1257; 0.3678 0.6779 0.3827; 0.3549 0.6159 0.6302; 0.3630 0.5994 0.8834; 0.3225 0.8507 0.1768; 0.3399 0.8778 0.6289; 0.4358 0.8386 0.9518; 0.6418 0.1382 0.1264; 0.6237 0.1432 0.3787; 0.6373 0.1553 0.6238; 0.6162 0.1436 0.8770; 0.5604 0.4024 0.1689; 0.6753 0.3963 0.4142; 0.5679 0.4117 0.6933; 0.6827 0.4035 0.9274; 0.6339 0.6400 0.1203; 0.6164 0.6495 0.3637; 0.6395 0.6424 0.6203; 0.6274 0.6360 0.8782; 0.5684 0.9148 0.1809; 0.6598 0.9012 0.4263; 0.5758 0.9299 0.6789; 0.6818 0.9066 0.9262; 0.8809 0.1125 0.1332; 0.8673 0.1045 0.3776; 0.8879 0.1047 0.6250; 0.8609 0.1153 0.8718; 0.8181 0.3458 0.1774; 0.9327 0.3414 0.4241; 0.8203 0.3442 0.6707; 0.9365 0.3375 0.9316; 0.8826 0.6052 0.1238; 0.8603 0.6038 0.3744; 0.8790 0.6076 0.6243; 0.8699 0.5948 0.8730; 0.8195 0.8429 0.1700; 0.9227 0.8460 0.4230; 0.8187 0.8437 0.6730; 0.9247 0.8281 0.9158"}}, "notes_on_the_results": {"doubts": ["The cell that is listed as tetragonal is so only on average. It has distorted with the cell's own period, and only 43% of the Hf and Zr that could have eight bonds keep them. An undistorted tetragonal phase would lie higher."]}, "run_times": ["one phase's search with PET-MAD, and its r²SCAN+rVV10 relaxations in our DFT code, 20 runs (94 atoms): 1,083 to 9,772 s each on 8 vCPUs (AMD EPYC, AMD EPYC 9755, Intel Xeon).", "tighter r²SCAN+rVV10 relaxations of the phases in our DFT code, 12 runs (94 atoms): 70 to 122 s each on 8 vCPUs (AMD EPYC 9755).", "r²SCAN+rVV10 single points in our DFT code, with a search for lower electronic states and Bader charges (94 atoms): 2,797 s on 8 vCPUs (AMD EPYC 9755).", "the phases, bands and saddle relaxed again in r²SCAN, in our DFT code, with steps from PET-MAD (94 atoms): 2,810 s on 8 vCPUs (AMD EPYC 9755).", "tighter r²SCAN relaxations of the phases in our DFT code (94 atoms): 253 s on 8 vCPUs (AMD EPYC 9755).", "r²SCAN single points in our DFT code, with a search for lower electronic states (94 atoms): 1,112 s on 8 vCPUs (AMD EPYC 9755).", "the phases, bands and saddle relaxed again in PBEsol, in our DFT code, with steps from PET-MAD (94 atoms): 1,399 s on 8 vCPUs (AMD EPYC 9755).", "tighter PBEsol relaxations of the phases in our DFT code (94 atoms): 215 s on 8 vCPUs (AMD EPYC 9755).", "PBEsol single points in our DFT code, with a search for lower electronic states (94 atoms): 393 s on 8 vCPUs (AMD EPYC 9755).", "the phases, bands and saddle relaxed again in LDA, in our DFT code, with steps from PET-MAD (94 atoms): 1,496 s on 8 vCPUs (AMD EPYC 9755).", "tighter LDA relaxations of the phases in our DFT code (94 atoms): 252 s on 8 vCPUs (AMD EPYC 9755).", "LDA single points in our DFT code, with a search for lower electronic states (94 atoms): 515 s on 8 vCPUs (AMD EPYC 9755).", "HSE06 single points in our DFT code, with a search for lower electronic states, 2 runs (94 atoms): 15 to 91 s each on one H100.", "r²SCAN+rVV10 single points in our DFT code, with a search for lower electronic states, 2 runs (94 atoms): 312 to 371 s each on 8 vCPUs (AMD EPYC 9755)."]}